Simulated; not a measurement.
{"formula": "Nb10Si3B3", "space_group": "Fmm2", "property": "orbital make-up of the electronic states", "method": {"name": "r²SCAN, with Löwdin's projections of the states", "program": "our DFT code", "known_error": "In our tests on 61 crystals, our DFT code and VASP agreed within 0.05 eV on a centre and 1 point on a share nine times in ten, but another choice of orbitals often changes a share by 10 to 60% of itself, and typically moves a centre by 0.1 eV, or by 0.3 for an early metal's d and 0.7 for a metal's p."}, "notes": ["Our DFT code projects the states on free atoms' orbitals, made orthogonal by Löwdin's method, and our own script averages over energy, so counts and shares are approximate.", "A shell's centre is the mean energy of the middle 80% of its filled states, over all its element's atoms, and its marks are the means around their 10% and 90% points. Its count includes its share of the bonds, so a formally empty shell has one too.", "Energies are from the Fermi level, and states are counted down to −17 eV. A shell may have gaps between its marks, so its centre is a mean and needn't be a level. Weight in a distant band can pull a mark far out, and the centre too.", "Densities of states are of both spins, and are converged to about 5%, except beside narrow peaks and in dips. Those at the Fermi level are averaged over about 0.1 eV, so beside a steep edge they take in its tail.", "The rest of the states lies in shells that aren't named, such as most elements' outer s, or in no orbital, as between the atoms. Most metals' empty p shells aren't projected on, so their neighbours' counts and shares take in part of that weight."], "values": {"filled_shells": {"Nb 4d": {"electrons_per_atom": 4.2, "centre_eV": -2.21, "lower_mark_eV": -5.6, "upper_mark_eV": -0.6}, "Si 3p": {"electrons_per_atom": 2.8, "centre_eV": -3.33, "lower_mark_eV": -5.3, "upper_mark_eV": -1.5}, "B 2p": {"electrons_per_atom": 2.5, "centre_eV": -3.08, "lower_mark_eV": -5.9, "upper_mark_eV": -1.2}}, "states_at_the_fermi_level_per_eV_per_atom": 0.24, "mean_states_per_eV_per_atom_in_ranges_from_the_fermi_level": {"−1.5 to 0 eV": 0.79, "−0.3 to 0 eV": 0.41, "0 to 0.3 eV": 0.17, "0 to 1.5 eV": 0.37}, "shares_at_the_fermi_level_percent": {"Nb 4d": 85, "B 2p": 5, "Si 3p": 3, "the rest": 7}, "states_at_the_fermi_level_per_eV_per_atom_of_its_element": {"Nb 4d": 0.33, "Si 3p": 0.042, "B 2p": 0.065}}, "structure": {"cell": {"a": 8.94, "b": 11.705, "c": 8.987}, "sites": [["Nb", "8c", 0, 0.1383, 0], ["Nb", "8c", 0, 0.1418, 0.3291], ["Nb", "8d", 0.2463, 0, 0.9171], ["Nb", "16e", 0.1732, 0.1415, 0.6734], ["Si", "4a", 0, 0, 0.5497], ["Si", "8b", 0.25, 0.25, 0.422], ["B", "4a", 0, 0, 0.7918], ["B", "8d", 0.1136, 0, 0.1678]], "relaxed_in": "r²SCAN", "starting_structure": "a calculated one from the Materials Project"}, "ground_state": {"method": "r²SCAN", "program": "our DFT code", "energy_above_hull_meV_per_atom": 10, "magnetic_order": "none"}, "notes_on_the_results": {"notes": ["Within 1.5 eV of the Fermi level the density of states, per eV and atom and averaged over about 0.1 eV, is highest (1.22) at the lower end of that range. Within 1.5 eV of the Fermi level it is lowest (0.16) at +0.25 eV."]}, "run_times": {"this_property": ["Our DFT code, r²SCAN single point with density of states (16 atoms, 7×7×7 k-mesh, 12×12×12 k-mesh for the density of states): 82 s on 16 vCPUs (AMD EPYC)."]}}